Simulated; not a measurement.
{"formula": "Tl2ReBr2Cl4", "space_group": "I4/mmm", "property": "magnetic ground state among collinear orders", "method": {"name": "r²SCAN+rVV10", "program": "dft", "known_error": "On insulators without a U in our tests, it told rightly whether a magnet has a net moment or is an antiferromagnet in 124 of 135, missed measured ordered moments by 0.4 μB on average, and gave an order to 9 of 22 that really have none. Its competing phases and elements may have used any of our builds. Put on one zero, their energies agreed within 0.13 meV per atom in nine of ten, but about one magnetic run in fifty ended in another state."}, "notes": ["The moments are spins alone, and a site's is that within a sphere whose radius is about 0.4 of its atom's shortest bond. That holds only a third to three quarters of a 4d or 5d ion's spin.", "The values with spin–orbit coupling rest on a further run, with no atom moved and the spins started along c. All the others leave it out.", "Without a U, the gap in r²SCAN+rVV10 of a compound with moments on an open d shell can be several times too narrow.", "With spin–orbit coupling a gap in r²SCAN+rVV10 is usually too narrow, so it needn't be nearer the real one than the gap without.", "The magnetic orders were compared without spin–orbit coupling, which is strong on Re, and can change which is lowest."], "caution": "Some of these results are doubtful; see the notes after them.", "values": {"magnetic_order": "antiferromagnetic", "kind_of_order_is_decided_in_this_method": true, "net_moment_μB_per_formula_unit": 0.0, "site_moments_μB": {"Re": [1.78, -1.78], "Cl": [0.06, -0.06]}, "with_spin_orbit": {"sizes_of_spin_moments_μB": {"Re": 1.75}}, "without_it_on_the_same_k_points": {"sizes_of_spin_moments_μB": {"Re": 1.78}}, "list_of_orders": [{"order": "the ground state's order (spins opposed in none of the Re–Re pairs at 6.96 Å and all at 7.05 Å)", "energy_meV_per_magnetic_atom": -20}, {"order": "spins opposed in all of the Re–Re pairs at 6.96 Å and half at 7.05 Å", "energy_meV_per_magnetic_atom": -19.2}, {"order": "spins opposed in half of the Re–Re pairs at 6.96 Å and half at 7.05 Å", "energy_meV_per_magnetic_atom": -14.9}, {"order": "parallel spins", "energy_meV_per_magnetic_atom": 0}]}, "structure": {"cell": {"a": 6.962, "c": 10.051}, "sites": [["Tl", "4d", 0, 0.5, 0.25], ["Re", "2a", 0, 0, 0], ["Br", "4e", 0, 0, 0.2498], ["Cl", "8h", 0.2391, 0.2391, 0]], "relaxed_in": "r²SCAN+rVV10", "starting_structure": "a calculated one from the Alexandria database"}, "ground_state": {"method": "r²SCAN+rVV10", "program": "dft", "energy_above_hull_meV_per_atom": 1}, "notes_on_the_results": {"notes": ["By their coarse meshes of k-points, the list's energies can be several meV off.", "The crystal's relaxation began in space group C2/m with 9 atoms in the primitive cell, and ended within 0.03 Å of the higher symmetry of space group I4/mmm.", "Spins are parallel out to 6.96 Å, and opposed in all of the Re–Re pairs at 7.03 Å and in none at 9.85 Å. The spins form alternating (001) layers, 5.0 Å apart. With its spins parallel, the net moment is 3.00 μB per formula unit, which counts the spin outside the spheres too.", "This is the lowest state found from seven collinear starts. The list's distances and energies, per Re, are from rougher runs with fewer k-points, on the structure relaxed from parallel spins. With the two compared states relaxed and with the full k-points, this state lies 21 meV per Re below parallel spins. The list leaves out the state without moments, which lies at +1241."]}}